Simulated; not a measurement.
{"formula": "Rb2AuCl", "space_group": "Cmcm", "property": "electric field gradients and quadrupole couplings", "method": {"name": "r²SCAN+rVV10", "program": "dft", "known_error": "These runs use's own PAW data, which differ from the ground state's."}, "notes": ["The gradients are for atoms at rest. Vzz is the tensor's principal value of largest size. A coupling is the size of eQVzz/h, for the isotope's tabulated quadrupole moment Q (Stone, IAEA, INDC(NDS)-0833, 2021). A site's number counts its element's sites in the structure's order.", "Spin–orbit coupling is left out, which can move the gradients at and beside Au. In our tests it moved some heavy elements' by next to nothing, and Bi's in Bi₂Se₃ by over half."], "caution": "Some of these results are doubtful; see the notes after them.", "values": {"sites": {"Rb1": {"Vzz_1e21_V_per_m2": -2.07, "asymmetry": 0.63, "isotope": "87Rb", "quadrupole_coupling_size_MHz": 6.67, "highest_NQR_line_MHz": 3.55}, "Rb2": {"Vzz_1e21_V_per_m2": -0.21, "asymmetry": 1.0, "isotope": "87Rb", "quadrupole_coupling_size_MHz": 0.683, "highest_NQR_line_MHz": 0.394}, "Au": {"Vzz_1e21_V_per_m2": 19.5, "asymmetry": 0.23, "Vzz_axis": "along a", "isotope": "197Au", "quadrupole_coupling_size_MHz": 257, "highest_NQR_line_MHz": 130}, "Cl": {"Vzz_1e21_V_per_m2": -0.53, "asymmetry": 0.31, "isotope": "35Cl", "quadrupole_coupling_size_MHz": 1.05, "highest_NQR_line_MHz": 0.534}}}, "structure": {"cell": {"a": 4.68, "b": 25.673, "c": 4.7}, "sites": [["Rb", "4c", 0, 0.0663, 0.25], ["Rb", "4c", 0, 0.3168, 0.25], ["Au", "4c", 0, 0.4661, 0.25], ["Cl", "4c", 0, 0.1903, 0.25]], "relaxed_in": "r²SCAN+rVV10", "starting_structure": "a calculated one from the Alexandria database"}, "ground_state": {"method": "r²SCAN+rVV10", "program": "dft", "energy_above_hull_meV_per_atom": 17, "magnetic_order": "none"}, "notes_on_the_results": {"notes": ["By Löwdin's projections in the DFT code, Au's d orbitals hold 9.92 electrons, and dxy + dx²−y² − (dxz + dyz)/2 − dz² is −0.01, with z along the axis of Vzz. These counts move charge from anions to cations, so they compare only between sites with like neighbours, and to about 0.03 electron. A positive imbalance makes Vzz more positive, but uneven p orbitals, which aren't counted, often outweigh it.", "The gradient at Au is less sure than the known error says. Those of linear gold(I) were 11 to 38% too small, and those of square-planar gold(III) up to 1.9 mm/s off, most of all where the measured one is near zero.", "Where the asymmetry is near 1, Vzz's sign and axis say little.", "The remaining notes are on the crystal's structure and ground state.", "In our tests on compounds of Rh, Ir, Pd, Pt or Au with oxygen or a halogen, so narrow a gap in r²SCAN+rVV10 was typically 45 to 65% narrower than HSE06's, which may itself be too wide."]}, "run_times": {"this_property": ["r²SCAN+rVV10 single point with electric field gradients (8 atoms, 160 k-points): 20 s on 4 vCPUs (Intel Xeon).", "r²SCAN+rVV10 single point (8 atoms, 160 k-points): 40 s on 4 vCPUs (Intel Xeon).", "Together these used 4.0 vCPU-minutes."]}}